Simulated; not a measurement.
{"formula": "NaLiMnSe2", "space_group": "P3m1", "property": "orbital make-up of the electronic states", "method": {"name": "r²SCAN, with Löwdin's projections of the states", "program": "our DFT code", "known_error": "In our tests on 61 crystals, our DFT code and VASP agreed within 0.05 eV on a centre and 1 point on a share nine times in ten, but another choice of orbitals often changes a share by 10 to 60% of itself, and typically moves a centre by 0.1 eV, or by 0.3 for an early metal's d and 0.7 for a metal's p."}, "notes": ["Our DFT code projects the states on free atoms' orbitals, made orthogonal by Löwdin's method, and our own script averages over energy, so counts and shares are approximate.", "A shell's centre is the mean energy of the middle 80% of its filled states, over all its element's atoms, and its marks are the means around their 10% and 90% points. Its count includes its share of the bonds, so a formally empty shell has one too.", "Energies are from the valence-band top, and states are counted down to −12 eV, or −17 for Se 4p. A shell may have gaps between its marks, so its centre is a mean and needn't be a level. Weight in a distant band can pull a mark far out, and the centre too.", "The shares of the highest filled and the lowest empty state are means over any states that are degenerate with them. Those within 0.3 eV can differ, since a flatter band nearby can outweigh that state.", "The rest of the states lies in shells that aren't named, such as most elements' outer s, or in no orbital, as between the atoms. Most metals' empty p shells aren't projected on, so their neighbours' counts and shares take in part of that weight.", "These states are calculated without spin–orbit coupling, which would split Se 4p.", "The remaining notes are on the crystal's structure and ground state.", "r²SCAN can choose the wrong magnetic order, or give one to a crystal that really has none."], "caution": "The crystal's structure or ground state is in some doubt; see the notes after the results.", "values": {"filled_shells": {"Mn 3d": {"electrons_per_atom": 5.4, "centre_eV": -2.5, "lower_mark_eV": -3.6, "upper_mark_eV": -0.7}, "Se 4p": {"electrons_per_atom": 5.2, "centre_eV": -1.91, "lower_mark_eV": -3.6, "upper_mark_eV": -0.4}}, "shares_within_0.3_eV_of_the_valence_band_top_percent": {"Se 4p": 73, "Mn 3d": 24, "the rest": 3}, "shares_within_0.3_eV_of_the_conduction_band_bottom_percent": {"Mn 3d": 77, "Se 4p": 4, "the rest": 20}, "shares_of_the_highest_filled_state_percent": {"Se 4p": 73, "Mn 3d": 24, "the rest": 3}, "shares_of_the_lowest_empty_state_percent": {"Mn 3d": 72, "Se 4p": 2, "the rest": 26}}, "structure": {"cell": {"a": 4.216, "c": 7.062}, "sites": [["Na", "1a", 0, 0, 0], ["Li", "1b", "1/3", "2/3", 0.3281], ["Mn", "1c", "2/3", "1/3", 0.593], ["Se", "1b", "1/3", "2/3", 0.7143], ["Se", "1c", "2/3", "1/3", 0.2394]], "relaxed_in": "r²SCAN", "starting_structure": "a calculated one, made by putting other elements into a structure from the Materials Project or the Crystallography Open Database and relaxing it with the learned potential PET-OMat"}, "ground_state": {"method": "r²SCAN", "program": "our DFT code", "energy_above_hull_meV_per_atom": 0, "magnetic_order": "antiferromagnetic"}, "notes_on_the_results": {"notes": ["The remaining notes are on the crystal's structure and ground state.", "A non-collinear magnetic order, of which none was calculated, is likely to be lower.", "Without a U, the gap in r²SCAN of a compound with moments on an open d shell can be several times too narrow."]}, "run_times": {"this_property": ["Our DFT code, r²SCAN single point with density of states (20 atoms, 48 k-points, 448-point k-mesh for the density of states, spin-polarised): 2.9 min on 16 vCPUs (Intel Xeon)."]}}